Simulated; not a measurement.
{"conductor": "Mo (bcc)", "boundary": "Σ3 (112)[1-10] symmetric tilt boundary (the coherent twin)", "disorientation_deg": 60.0, "guest": "F", "series": ["The resistance that guests add to the Σ3 (112)[1-10] symmetric tilt boundary of Mo (bcc)", "The resistance that F adds to conductors' grain boundaries"], "method": "Landauer transmission at zero bias between two semi-infinite perfect crystals, from plane-wave PAW DFT in our DFT code, in r²SCAN, PBEsol and LAK (the meta-GGA of Lebeda, Aschebrock and Kümmel), all on one structure. The junction's potential comes from a slab of 40 atoms, with about 15 Å or more of each crystal, k-points that span 38 Å or more, a Gaussian smearing of 0.1 eV and no search for lower electronic states. The program then solved that slab again with Fermi–Dirac occupations at 300 K, on k-points that it chose for an error of 1% in the resistance (616 inequivalent ones in r²SCAN, where the table of runs counts the first run's). Each crystal's potential comes from a bulk run of its own. The plane waves fade out smoothly around 570 eV in r²SCAN, 510 eV in PBEsol and 570 eV in LAK. The conductance per area, G, is averaged over the electrons' energies at 300 K, with the atoms at rest, and is summed over 2,181 inequivalent k-points in r²SCAN, which the program refined. With G₁ and G₂ the perfect crystals' ballistic conductances, the specific resistance is 1/G − (1/G₁ + 1/G₂)/2, a formula that takes the arriving electrons' directions to be randomised. 1 fΩ m² is 10⁻¹⁵ Ω m². Those sizes and methods are of the cell with 8.22 guests per nm². The clean boundary has the same cutoffs, in its own repeat.", "structure_found_by": "The clean boundary is flat, ordered and at 0 K. 3,682 trials on interatomic potentials, ranked by the learned potential PET-MAD, proposed its forms. r²SCAN relaxed the best in a periodic bicrystal, whose boundaries are about 13 Å apart, and this is the lowest that ended soundly, or the simplest that ties with it. It was then set between two perfect crystals at r²SCAN's lattice, which were held at the offset of that bicrystal's grains, and r²SCAN relaxed the 19 Å between them again, in a slab with about 7 Å or more of each. At 1.37 guests per nm², a learned potential proposed the guest's sites, r²SCAN relaxed 10 of them, and the lowest sound one was taken. Each denser cell starts from that site in a smaller repeat, with no new search, so it needn't be the lowest form at its coverage, and whether it would form wasn't calculated. Every cell was relaxed as a bicrystal with guests at one of its two boundaries, whose grains could part and slide, and then between perfect crystals as the clean one was. The guests are an ordered array, and not a random one. The dilute guest had no moment over 0.1 μB, so no cell has spin.", "tests": "On 15 ordered grain boundaries in 11 conductors, 25 Å of each crystal in the slab changed the resistance by at most 0.5%. Relaxing a region about 10 Å thicker around each of those boundaries changed its resistance by at most 2%. As a second code, SIESTA with TBtrans repeated 200 of our smaller ordered boundaries in PBEsol, on the same structures and by the same formula. Of those, 95 had a guest, and 183 were drawn at random. It gave no result on 2 more. Our DFT code's whole resistance differed from SIESTA's by a median 1.3%, and by at most 20%. In seven null tests, in which the guest was the host's own atom in a shaken supercell, the resistance came within 1.5% of the clean boundary's, and our margin for a real change is twice that. Without the refined run, what the guests add in the main method moved by a median 0.2% of the clean boundary's resistance, and by at most 3%, in 51 cells of 19 cases. A null test at copper's coherent twin was then 3.6% off, so without that run the margin is 7% at a boundary that reflects under a tenth.", "lab_check": "We found no usable measurement of what a known amount of an impurity adds to a boundary's resistance. On elemental metals' clean boundaries this method missed its lab check, as in earlier studies, since real polycrystals resisted up to several times as much.", "the_dilute_site": {"about": "In r²SCAN, PBEsol and RPBE, on r²SCAN's structures, scaled to each method's lattice, at a fixed length and at 0 K. A negative energy favours the boundary over the guest's lowest site in the bulk. In 20 tests, twice the area moved such an energy by about 0.04 eV on average (3 to 6% of the mean size), and by 0.2 eV at most. The lab check above isn't of these energies.", "sort": "an added atom", "distance_from_the_boundary's_plane_A": 0.0, "segregation_energy_eV": {"r²SCAN": -0.98, "PBEsol": -0.82, "RPBE": -0.67}}, "by_coverage": [{"guests_per_nm2": 1.37, "guests'_spacing_along_their_rows_and_between_those_A": [8.9, 8.2], "doubts": ["Some of these results are doubtful; see the notes after them."], "results": {"r²SCAN": {"specific_resistance_fOhm_m2": 0.791, "conductance_per_fOhm_m2": 0.6155, "perfect_crystal's_ballistic_conductance_per_fOhm_m2": 1.2, "percent_of_channels_reflected": 48.7, "program's_estimate_of_the_k_sum's_error_in_the_conductance_percent": 0.8}, "PBEsol": {"specific_resistance_fOhm_m2": 0.763, "conductance_per_fOhm_m2": 0.6373, "perfect_crystal's_ballistic_conductance_per_fOhm_m2": 1.24, "percent_of_channels_reflected": 48.6, "program's_estimate_of_the_k_sum's_error_in_the_conductance_percent": 0.9}, "LAK": {"specific_resistance_fOhm_m2": 0.826, "conductance_per_fOhm_m2": 0.5904, "perfect_crystal's_ballistic_conductance_per_fOhm_m2": 1.15, "percent_of_channels_reflected": 48.8, "program's_estimate_of_the_k_sum's_error_in_the_conductance_percent": 0.8}}, "clean_boundary's_specific_resistance_fOhm_m2": {"r²SCAN": 0.653, "PBEsol": 0.642, "LAK": 0.667}, "added_resistance_fOhm_m2": {"r²SCAN": 0.138, "PBEsol": 0.121, "LAK": 0.159}, "added_as_percent_of_the_clean": {"r²SCAN": 21, "PBEsol": 19, "LAK": 24}, "agreement": "All 3 methods with a value have it raise the resistance, by 19% to 24%.", "in_r²SCAN": {"guest's_neighbours_within_1.25_times_its_shortest_bonds_A": {"Mo": [2.09, 2.09, 2.19, 2.19, 2.19]}, "widening_over_the_clean_boundary_A": 0.09, "grains'_slide_from_the_start_A": 0.0, "largest_change_in_a_distance_under_3.5_A_from_the_start_A": 0.04, "guest's_Bader_charge_e": -0.83}, "notes_on_the_results": {"doubts": ["In the transmission's longer slab r²SCAN leaves a force of 0.12 eV/Å on a relaxed atom."]}}, {"guests_per_nm2": 2.74, "guests'_spacing_along_their_rows_and_between_those_A": [5.2, 7.0], "doubts": ["Some of these results are doubtful; see the notes after them."], "results": {"r²SCAN": {"specific_resistance_fOhm_m2": 0.929, "conductance_per_fOhm_m2": 0.5675, "perfect_crystal's_ballistic_conductance_per_fOhm_m2": 1.2, "percent_of_channels_reflected": 52.7, "program's_estimate_of_the_k_sum's_error_in_the_conductance_percent": 0.7}, "PBEsol": {"specific_resistance_fOhm_m2": 0.885, "conductance_per_fOhm_m2": 0.5909, "perfect_crystal's_ballistic_conductance_per_fOhm_m2": 1.24, "percent_of_channels_reflected": 52.3, "program's_estimate_of_the_k_sum's_error_in_the_conductance_percent": 0.7}, "LAK": {"specific_resistance_fOhm_m2": 0.982, "conductance_per_fOhm_m2": 0.5407, "perfect_crystal's_ballistic_conductance_per_fOhm_m2": 1.15, "percent_of_channels_reflected": 53.1, "program's_estimate_of_the_k_sum's_error_in_the_conductance_percent": 0.7}}, "clean_boundary's_specific_resistance_fOhm_m2": {"r²SCAN": 0.653, "PBEsol": 0.642, "LAK": 0.667}, "added_resistance_fOhm_m2": {"r²SCAN": 0.275, "PBEsol": 0.243, "LAK": 0.316}, "added_as_percent_of_the_clean": {"r²SCAN": 42, "PBEsol": 38, "LAK": 47}, "agreement": "All 3 methods with a value have it raise the resistance, by 38% to 47%.", "in_r²SCAN": {"guest's_neighbours_within_1.25_times_its_shortest_bonds_A": {"Mo": [2.08, 2.08, 2.18, 2.2, 2.2]}, "widening_over_the_clean_boundary_A": 0.18, "grains'_slide_from_the_start_A": 0.01, "largest_change_in_a_distance_under_3.5_A_from_the_start_A": 0.4, "guest's_Bader_charge_e": -0.84}, "notes_on_the_results": {"doubts": ["In the transmission's longer slab r²SCAN leaves a force of 0.12 eV/Å on a relaxed atom."]}}, {"guests_per_nm2": 8.22, "guests'_spacing_along_their_rows_and_between_those_A": [2.7, 4.5], "doubts": ["Some of these results are doubtful; see the notes after them."], "results": {"r²SCAN": {"specific_resistance_fOhm_m2": 1.51, "conductance_per_fOhm_m2": 0.4273, "perfect_crystal's_ballistic_conductance_per_fOhm_m2": 1.2, "percent_of_channels_reflected": 64.3, "program's_estimate_of_the_k_sum's_error_in_the_conductance_percent": 0.8}, "PBEsol": {"specific_resistance_fOhm_m2": 1.4, "conductance_per_fOhm_m2": 0.4528, "perfect_crystal's_ballistic_conductance_per_fOhm_m2": 1.24, "percent_of_channels_reflected": 63.5, "program's_estimate_of_the_k_sum's_error_in_the_conductance_percent": 0.8}, "LAK": {"specific_resistance_fOhm_m2": 1.62, "conductance_per_fOhm_m2": 0.4019, "perfect_crystal's_ballistic_conductance_per_fOhm_m2": 1.15, "percent_of_channels_reflected": 65.1, "program's_estimate_of_the_k_sum's_error_in_the_conductance_percent": 0.7}}, "clean_boundary's_specific_resistance_fOhm_m2": {"r²SCAN": 0.653, "PBEsol": 0.642, "LAK": 0.667}, "added_resistance_fOhm_m2": {"r²SCAN": 0.853, "PBEsol": 0.76, "LAK": 0.953}, "added_as_percent_of_the_clean": {"r²SCAN": 131, "PBEsol": 118, "LAK": 143}, "agreement": "All 3 methods with a value have it raise the resistance, by 118% to 143%.", "in_r²SCAN": {"guest's_neighbours_within_1.25_times_its_shortest_bonds_A": {"Mo": [2.17, 2.25, 2.25, 2.3], "F": [2.73, 2.73]}, "widening_over_the_clean_boundary_A": 0.88, "grains'_slide_from_the_start_A": 0.91, "largest_change_in_a_distance_under_3.5_A_from_the_start_A": 1.64, "guest's_Bader_charge_e": -0.79}, "notes_on_the_results": {"doubts": ["From its start at the searched site the grains slid by 0.9 Å, and neighbours' distances changed by up to 1.6 Å. So the boundary has changed its form, and the added resistance includes that.", "In the transmission's longer slab r²SCAN leaves a force of 0.12 eV/Å on a relaxed atom."]}}], "the_boundary": {"about": "In r²SCAN, for the clean boundary in the periodic bicrystal. A bond joins atoms within 3.8 Å. An atom is disturbed if its neighbours lie, as a root mean square, over a tenth of the shortest bond from their places in either grain.", "lattice_constants_A": [3.151, 3.151, 3.151], "energy_J_m2": 0.627, "excess_volume_A3_per_A2": 0.07, "repeat's_area_A2": 12.2, "the_boundary's_plane_is": "a mirror", "disturbed_atoms_per_nm2": 24.7, "net_bonds_missing_per_nm2": 8.2, "shortest_distances_A": {"bicrystal": {"Mo–Mo": 2.69}, "bulk": {"Mo–Mo": 2.73}}}, "structure_at_8.22_guests_per_nm2": {"guest's_place_among_the_atoms_between_counted_from_0": 8, "repeat_in_the_plane_A": [[4.4559, 0.0, 0.0], [0.0, 2.7287, 0.0]], "lower_crystal": {"fills_the_heights_below_A": 3.256, "vectors_A": [[0.0, 2.7287, 0.0], [-4.4559, 0.0, 0.0], [2.2279, -0.9096, 1.2863]], "atoms_A": [["Mo", -0.065, 1.279, 6.471]]}, "atoms_between_A": [["Mo", 4.391, 0.38, 3.904], ["Mo", 2.164, 2.191, 5.185], ["Mo", 4.391, 1.271, 6.47], ["Mo", 2.157, 0.37, 7.749], ["Mo", 4.375, 2.19, 9.057], ["Mo", 2.155, 1.303, 10.329], ["Mo", 4.336, 0.388, 11.617], ["Mo", 2.211, 2.161, 12.799], ["F", 0.688, 0.686, 13.696], ["Mo", 3.539, 0.698, 15.275], ["Mo", 1.338, 1.629, 16.465], ["Mo", 3.56, 2.566, 17.738], ["Mo", 1.333, 0.737, 18.999], ["Mo", 3.56, 1.652, 20.316], ["Mo", 1.33, 2.546, 21.591], ["Mo", 3.558, 0.747, 22.879]], "upper_crystal": {"fills_the_heights_above_A": 23.518, "vectors_A": [[0.0, -2.7287, 0.0], [4.4559, 0.0, 0.0], [-2.2279, 0.9096, 1.2863]], "atoms_A": [["Mo", -0.898, 1.648, 20.302]]}}, "run_times": ["r²SCAN relaxation between two leads, in our DFT code, 2 runs (25 to 26 atoms): 26 to 93 s each on 16 vCPUs (AMD EPYC).", "r²SCAN relaxation of a bicrystal and its third vector, in our DFT code, 2 runs (120 to 121 atoms): 14 to 16 s each on one H200.", "r²SCAN relaxation between two leads, in our DFT code (145 atoms): 27 s on one H100.", "r²SCAN transmission in our DFT code, 4 runs (39 to 229 atoms): 69 to 6,564 s each on one H200.", "PBEsol transmission in our DFT code, 4 runs (39 to 229 atoms): 66 to 5,139 s each on one H200.", "LAK transmission in our DFT code, 4 runs (39 to 229 atoms): 70 to 6,836 s each on one H200.", "r²SCAN relaxation of a bicrystal and its third vector, in our DFT code, 4 runs (20 to 61 atoms): 21 to 280 s each on 16 vCPUs (AMD EPYC).", "r²SCAN relaxation between two leads, in our DFT code (76 atoms): 12 s on one H200."]}